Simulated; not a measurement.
{"formula": "Pt2CrAl", "space_group": "I4/mmm", "property": "magnetocrystalline anisotropy and orbital moments", "method": {"name": "r²SCAN with spin–orbit coupling, in the projected form, by second variation, summed by tetrahedra", "program": "dft", "known_error": "On 20 ferromagnetic metals in our tests, given their measured structures and orders, it had the measured easy direction for 16 and the anisotropy constant within a factor of two for 10, but another order can reverse its sign. r²SCAN has no unique form for spins that can tilt. On 60 random magnets with small cells, in the DFT code but with smearing, older PAW data and coarser k-meshes, the spin–orbit part in its multicollinear form, which we trust less, differed from the projected form's by a median of 21%, and had the other sign for 6. In the projected form, second variation came within 10% of self-consistent runs for 56 of the 58 of those that had both."}, "notes": ["With so heavy an element, second variation can be a third off a self-consistent result.", "The anisotropy is for 0 K, and includes the dipolar energy. We haven't tested the orbital moments against measurements.", "The remaining notes are on the crystal's structure and ground state.", "r²SCAN puts the magnetic metals Cr, Fe and Co too low in energy beside many of their compounds, so one that has been made can seem unstable, most of all where that element is among its competing phases.", "r²SCAN can give a metal moments that are too large, or that the real one lacks, and can choose the wrong order."], "values": {"anisotropy_constant_MJ_per_m3": 12.4, "anisotropy_energy_meV_per_magnetic_atom": 4.5, "easy_axis": "c", "direction_is_clear_of_the_k_point_error": true, "orbital_moments_μB": {"spins along c": {"Cr": 0.05, "Al": -0.005}, "spins along a": {"Cr": 0.016, "Al": -0.001}}}, "structure": {"cell": {"a": 4.022, "c": 7.173}, "sites": [["Pt", "4d", 0, 0.5, 0.25], ["Cr", "2a", 0, 0, 0], ["Al", "2b", 0, 0, 0.5]], "relaxed_in": "r²SCAN", "starting_structure": "a calculated one from the Alexandria database"}, "ground_state": {"method": "r²SCAN", "program": "dft", "energy_above_hull_meV_per_atom": 25, "magnetic_order": "antiferromagnetic"}, "notes_on_the_results": {"notes": ["In the calculated order, spins are parallel out to 4.02 Å, and opposed in all of the Cr–Cr pairs at 4.58 Å and in none at 5.69 Å. The real crystal's pattern can be another.", "Spin–orbit coupling is added to the collinear state by second variation. In r²SCAN the spin moments within atomic spheres are Cr ±3.32, Al ±0.05 μB.", "The easy axis is c. Spins at right angles to it, along a, cost 4.48 meV per magnetic atom more, so K = 12.38 MJ/m³, to within about 0.30 from the k-points and how they are summed.", "In meV per magnetic atom, the energy along a less that along c is made of +4.32 from spin–orbit coupling in second variation with smearing, +0.22 from removing the smearing and −0.06 from the dipolar fields between the atoms (without a sample's shape). Half the change in each element's spin–orbit energy is Pt +4.62, Cr −0.62, Al +0.00. That splits what two elements cause together equally between them, and would add up to the first part if second order were exact.", "Orbital moments are means over a site's atoms, projected on orthogonalised (Löwdin) atomic orbitals, in second variation, and positive where parallel to the atom's spin.", "The dipolar part is summed over the spin density of the run without spin–orbit coupling. It leaves out each atom's field on itself, taking an atom to be all the points that lie nearest to it.", "In its projected form, r²SCAN sees the spin density only along the direction that is being tested, so a tilt of the spins away from that direction has no exchange field.", "The finest k-mesh has 3,456 points. The directions' energies are summed on it by tetrahedra, which have no smearing but converge more slowly with the k-mesh. The density, the spin and orbital moments and the elements' shares have a Gaussian smearing of 0.1 eV. The PAW data and the cutoff, of 627 eV, are the defaults of the DFT code."]}, "run_times": {"this_property": ["r²SCAN single point (8 atoms, 432 k-points, spin-polarised): 18 s on 4 vCPUs (Intel Xeon).", "NumPy and SciPy, dipolar sum over the spin density: 5 s on 4 vCPUs (Intel Xeon).", "r²SCAN single point with force-theorem magnetic anisotropy, continued from the converged state (8 atoms, 432 k-points, 3,456-point k-mesh for the non-self-consistent bands, spin-polarised): 3.1 min on 4 vCPUs (Intel Xeon).", "Together these used 14 vCPU-minutes."]}}